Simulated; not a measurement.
{"material": "amorphous Al₅₈Hf₄₂ oxide", "nominal_atomic_percent": {"Al": 21.4, "Hf": 15.5, "O": 63.1}, "how_its_cells_were_made": "The learned potential PET-MAD-S 1.6 cooled 6 melts of about 102 atoms (starting temperature 3900 to 4500 K) at 86 to 99 K/ps, with its pressure corrected to DFT's, to 45% of their starting temperature, and then to 300 K in a few ps. VASP, in r²SCAN+rVV10 without spin, then relaxed each glass's atoms and volume at 0 K. Springs kept the hot anions from pairing. So fast a quench leaves more disorder than a real glass has, and the composition may really crystallise or unmix.", "cell": "Number 6 of 6. One cell's values scatter about the glass's.", "atoms_in_the_cell": {"Al": 22, "Hf": 15, "O": 63}, "structure": {"method": "A learned potential's quench, last relaxed in r²SCAN+rVV10 by our DFT code.", "cubic_cell_side_angstrom": 10.321, "positions_angstrom": {"Al": [[9.84, 8.71, 0.57], [0.64, 4.64, 3.91], [7.22, 9.79, 7.33], [2.83, 10.16, 1.07], [4.27, 3.28, 8.69], [0.2, 9.64, 3.15], [8.32, 8.47, 5.17], [1.04, 7.49, 5.6], [2.28, 4.92, 7.24], [5.41, 4.16, 3.55], [3.46, 2.77, 5.62], [7.19, 2.6, 7.75], [6.29, 1.61, 5.1], [8.14, 8.25, 2.37], [4.68, 6.2, 9.15], [7.86, 5.64, 3.85], [6.12, 5.18, 6.49], [9.77, 9.21, 7.85], [4.04, 7.33, 1.13], [9.8, 4.23, 1.62], [1.65, 1.74, 3.02], [10.19, 4.47, 9.44]], "Hf": [[4.98, 1.46, 1.71], [2.2, 8.78, 8.89], [5.29, 9.06, 3.63], [9.62, 5.14, 6.54], [7.69, 6.65, 9.29], [8.84, 1.37, 10.07], [8.1, 1.14, 2.79], [9.63, 1.8, 5.71], [3.41, 6.07, 4.29], [4.68, 8.38, 6.87], [6.24, 9.55, 10.23], [2.3, 10.17, 5.75], [1.44, 1.86, 8.6], [2.71, 4.08, 1.07], [6.87, 3.91, 0.76]], "O": [[5.75, 9.26, 8.24], [5.06, 3.05, 0.07], [6.69, 5.13, 2.66], [0.01, 2.73, 9.86], [1.05, 1.27, 6.61], [7.92, 2.13, 4.57], [6.54, 8.96, 2.01], [6.19, 0.62, 3.63], [5.92, 6.56, 7.61], [3.57, 7.44, 8.4], [6.11, 2.89, 2.48], [3.05, 2.1, 1.84], [9.53, 7.18, 5.61], [0.24, 8.35, 9.39], [8.19, 7.94, 0.47], [9.41, 5.07, 3.16], [10.02, 8.13, 2.2], [3.78, 4.56, 2.89], [9.32, 0.02, 1.21], [7.72, 5.16, 5.61], [0.89, 4.03, 7.96], [2.7, 3.07, 9.68], [1.11, 6.14, 6.78], [7.56, 2.84, 9.44], [3.75, 4.93, 8.21], [3.68, 5.76, 0.42], [5.87, 3.71, 7.48], [2.57, 1.62, 4.57], [6.95, 0.97, 1.02], [0.87, 4.91, 0.57], [3.24, 9.8, 7.49], [1.13, 9.02, 4.54], [6.64, 1.18, 6.77], [5.25, 5.44, 4.96], [8.76, 3.02, 7.06], [0.09, 3.72, 5.28], [8.69, 5.0, 0.4], [3.38, 2.35, 7.36], [8.23, 8.22, 8.02], [4.56, 0.2, 0.15], [5.4, 7.65, 10.31], [6.59, 8.78, 5.74], [3.12, 7.5, 5.67], [9.11, 5.53, 8.41], [1.4, 6.18, 4.11], [2.81, 4.41, 5.6], [1.48, 0.13, 2.2], [10.07, 0.51, 8.66], [1.01, 8.79, 7.03], [8.67, 9.58, 3.68], [2.08, 0.33, 9.8], [8.87, 9.97, 6.35], [2.76, 8.43, 0.6], [8.73, 2.76, 1.64], [5.07, 2.85, 4.87], [7.61, 0.2, 8.99], [1.09, 3.5, 2.62], [6.23, 5.36, 9.82], [4.04, 10.09, 2.5], [10.26, 1.22, 3.75], [4.24, 7.39, 2.9], [4.28, 9.78, 5.26], [7.64, 7.36, 3.8]]}}, "density": {"method": "The volume that VASP's r²SCAN+rVV10 gave after the learned potential's quench.", "known_error": "It was 4% from the measured density (root mean square) in 45 oxide glasses and dense films.", "g_per_cm3": 6.46}, "thermal_conductivity": {"method": "Calculated by the harmonic theory of Allen and Feldman, in r²SCAN+rVV10 without spin, by our plane-wave PAW DFT code. That relaxed the cell's atoms again at its volume, to 0.003 eV/Å, and found its force constants by perturbation theory, at 500 eV and Γ. They were interpolated to 4×4×4 wavevectors, with the long-ranged forces of the Born charges. A mode's diffusivity sums its couplings to the others by the heat flux, and we gave that sum's delta function a Gaussian's standard deviation of 1.4 meV, which is four spacings of the lower half of the modes. The modes have Bose–Einstein statistics, and the structure is frozen at every temperature. Anharmonicity, the long free paths of sound waves, any electrons' heat and a film's interfaces are left out.", "known_error": "It usually reads low, and it failed its check on films. For about 55 bulk oxide glasses at room temperature, it gave a median 0.8 of the measured value, and 0.65 to 1.1 for eight in ten. About a quarter of those were measured as diffusivities, which we multiplied by our own heat capacities. For 19 oxide and nitride films the median was 0.8 too, but that range was 0.5 to 1.6, and it predicted the changes between one laboratory's films no better than assuming none. In–Zn and In–Ga–Zn oxides read 0.45 to 0.75, and no oxide of Hf or Zr could be checked. Other temperatures are nearly unchecked, and the cold values can be much lower still, as Si₃N₄'s was at 100 K.", "at_300_k_w_per_m_k": 0.962, "along_x_y_and_z_at_300_k_w_per_m_k": [0.949, 0.91, 1.03], "by_temperature_w_per_m_k": {"100 K": 0.374, "150 K": 0.575, "200 K": 0.741, "250 K": 0.868, "300 K": 0.962, "400 K": 1.08, "500 K": 1.16, "600 K": 1.2}}, "dielectric_response": {"method": "Perturbation theory in r²SCAN+rVV10 by our DFT code, on a shifted 2×2×2 mesh, with the ions' part from the harmonic modes at Γ. One soft mode can dominate that part in a cell.", "known_error": "These weren't themselves checked against measurements. In 356 oxide cells both constants were a median 2% above those of a method in VASP, whose static constant erred by about 25% against measured oxides. That one was 1.6 to 1.8 times too high for five of nine films with much La or Zr, and only 0.4 to 0.6 of the four highest measured constants, those of Nb₂O₅, SrTa₂O₆, LaLuO₃ and a bismuth borate.", "electronic_dielectric_constant": 3.63, "static_dielectric_constant": 14.1, "mean_born_charges_e": {"Al": 2.96, "Hf": 4.78, "O": -2.17}}, "run_times": ["r²SCAN+rVV10 relaxation, perturbation theory with a field and Allen–Feldman sums in our DFT code (100 atoms): 489 s on 16 vCPUs (AMD EPYC)."]}